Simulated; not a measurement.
{"formula": "NH4MgPO4·6H2O", "space_group": "Pmn2_1", "property": "point defect", "of": {"defect": "interstitial N"}, "method": {"name": "r²SCAN+rVV10 supercell at one k-point, searched from several starting structures in PBEsol, corrected for its size, and set against HSE06's band edges", "program": "VASP 6.6.1, with our DFT code for the band edges and the permittivity, and pydefect 0.10.1 for the correction"}, "notes": ["Charges from +1 to −3 were calculated, in a supercell of 116 atoms whose images lie 9.2 Å apart. There, at one mean-value k-point, away from Γ, VASP relaxed 24 defect structures with PBEsol, and then, with r²SCAN+rVV10, the best at each charge that the defect held. A relaxation stops, often at its first step in the second functional, once it is predicted to gain under 4 meV more in the first or 8 meV in the second, and that gain is counted. One that runs out of steps may have up to 50 meV left. The size correction (after Kumagai and Oba) uses a static permittivity of 5.4 to 6.9 by axis.", "Each charge's spin was chosen at a k-point that splits degenerate levels, and in PBEsol unless another came close there, so a higher one may be the true one. Only its likeliest places were calculated, so a lower one may have been missed. Only the nearest neighbours are listed, so longer bonds may be left out.", "The remaining notes are on the crystal's structure and ground state.", "In a crystal of molecules, the gap in r²SCAN+rVV10 was typically 35 to 45% narrower than by G₀W₀ in our tests."], "caution": "Some of these results are doubtful; see the notes after them.", "values": {"stable_charges": null, "transition_levels": null, "formation_energy_with_fermi_level_at_valence_band_top_eV": null, "formation_energy_with_fermi_level_in_mid_gap_eV": null}, "structure": {"cell": {"a": 6.902, "b": 6.049, "c": 11.128}, "sites": [["N", "2a", 0, 0.1217, 0.0003], ["H", "2a", 0, 0.1449, 0.0915], ["H", "2a", 0, 0.2709, 0.9529], ["H", "2a", 0, 0.678, 0.3959], ["H", "2a", 0, 0.7769, 0.5278], ["H", "4b", 0.1205, 0.0275, 0.9803], ["H", "4b", 0.1169, 0.5084, 0.2412], ["H", "4b", 0.1808, 0.877, 0.7166], ["H", "4b", 0.1798, 0.6673, 0.9331], ["H", "4b", 0.202, 0.2953, 0.5544], ["H", "4b", 0.2512, 0.1245, 0.7298], ["Mg", "2a", 0, 0.1289, 0.3613], ["P", "2a", 0, 0.499, 0.733], ["O", "2a", 0, 0.4469, 0.2819], ["O", "2a", 0, 0.5198, 0.8714], ["O", "2a", 0, 0.7314, 0.6752], ["O", "2a", 0, 0.8163, 0.4412], ["O", "4b", 0.1839, 0.3755, 0.6918], ["O", "4b", 0.2062, 0.0304, 0.2411], ["O", "4b", 0.2224, 0.235, 0.4718]], "relaxed_in": "r²SCAN+rVV10", "starting_structure": "a measured one from the Crystallography Open Database"}, "ground_state": {"method": "r²SCAN+rVV10", "program": "our DFT code", "energy_above_hull_meV_per_atom": 0, "magnetic_order": "none"}, "notes_on_the_results": {"notes": ["The band edges are HSE06's, by our DFT code, 6.7 eV apart. Aligned by the mean electrostatic potential, HSE06's valence-band top lies 0.79 eV below r²SCAN+rVV10's, and its conduction-band bottom 0.51 eV above r²SCAN+rVV10's, whose gap is 5.42 eV with the supercell's settings. Unless it is said below, a deep level stays put while those edges move, so its depth changes by that edge's shift.", "The defect's levels aren't settled, since at a charge of −3 the whole cell rearranged.", "The study goes on without counting those runs of the defect, so none of the numbers below is settled. The perfect crystal itself may gain by the distortion that one of the defect's states sets off. As the Fermi level rises through the gap, the defect's charge goes from +1 to 0, then −1, then −3. (+1/0) lies 2.37 eV above the valence-band top and 4.35 eV below the conduction-band bottom. (0/−1) lies 3.72 eV above the valence-band top and 3.00 eV below the conduction-band bottom. (−1/−3) lies 5.08 eV above the valence-band top and 1.64 eV below the conduction-band bottom. It takes more than one electron at once (negative U), and there the charge −2 lies 0.90 eV higher with its hole self-trapped (and its self-interaction taken out).", "At a charge of −3, it has 4 H at 1.03 to 1.06 Å, and 2 H atoms have moved 1.4 Å towards it. At a charge of −1, it has 2 H at 1.02 Å, and one N atom has moved 1.0 Å off its site. At a charge of 0, with one unpaired electron and 95% of the atoms' spin on two N, it has 2 H at 1.02 Å, and one H atom has moved 1.4 Å off its site. At a charge of +1, it has 2 H at 1.04 to 1.12 Å and 1 N at 1.23 Å, and 2 H atoms have moved 1.5 to 1.7 Å off their sites.", "Formation energy, not settled: 3.31 eV with the Fermi level in mid-gap (0.94 eV at the valence-band top and −2.96 eV at the conduction-band bottom), with a chemical potential, counted from the element at 0 K, of −1.03 eV for N, in equilibrium with N₂ gas at 1000 K and 1 bar, solid H₂O from the Materials Project and solid MgHPO₄·3H₂O from the Materials Project. By these energies the crystal can't form from H₂, N₂ and O₂ at 1000 K and 1 bar (−0.71 eV for H, −1.03 eV for N and −1.10 eV for O), so the growth that needs the least of those gases is taken, whether or not it is the best. Where the energy is below zero, the defect would form until it had moved the Fermi level.", "At a charge of −1 the defect can capture a hole from the valence-band top, which frees 3.72 eV. Its luminescence isn't settled, since its levels aren't, so these numbers are only for information. The atoms then move, by 3.9 amu^½ Å in mass-weighted distance, and give 2.54 eV to phonons, so the emission peaks at 1.18 eV. Of that relaxation, 0.49 eV is the correction for the cell's size, mostly for the ions' polarisation beyond it. The motion and its forces are only those within the cell. By the forces that set off that motion, the phonons' mean energy is 74 meV, and so the Huang–Rhys factor is 34. That makes the band 1.02 eV wide at half its height in the cold, and 1.08 eV at 300 K. The two states' parabolas cross 0.14 eV up, which is the classical barrier to capture without light. Any error in HSE06's gap passes into these energies.", "At a charge of −3 at least one starting structure didn't settle, or rearranged the whole cell, and is left out.", "These further numbers aren't settled. Another state at a charge of −3 isn't counted, since the whole cell rearranged. If it is counted, then by r²SCAN+rVV10's own states, at +1, 0, −1, −2 and −3, without the trapped one, (−1/−3) lies 2.28 eV below the conduction-band bottom."], "on_the_method": {"known_error": "This sort of defect wasn't checked systematically, but donors' levels deeper than 0.1 eV were 0.4 eV from measured ones on average, and anion vacancies' 0.6 eV; formation energies were 0.5 eV off for Schottky and Frenkel pairs, nearly all in halides, and a like calculation of neutral oxygen vacancies was 0.8 eV off."}}, "run_times": {"this_property": ["Our DFT code, r²SCAN single point (58 atoms, 24 k-points): 25 s on 4 vCPUs (AMD EPYC).", "Our DFT code, r²SCAN single point (58 atoms, 90 k-points): 10 s on 16 vCPUs (AMD EPYC).", "Our DFT code, r²SCAN single point with band energies, 3 runs (58 atoms): from 16 s (24 k-points, bands at 58 k-points) to 25 s (75 k-points, bands at 4 k-points) on 16 vCPUs, summing to 64 s.", "Our DFT code, HSE06 single point with band energies (58 atoms, 18 k-points, bands at 1 k-point): 94 s on 16 vCPUs (AMD EPYC).", "Our DFT code, r²SCAN DFPT Γ-point phonons, permittivity and Born charges with their ground state (58 atoms, 24 k-points, further k-points of its own for the field's response): 4.7 min on 16 vCPUs (Intel Xeon).", "pydefect, finite-size charge corrections, 55 runs: 2 to 7 s each on 4 vCPUs, summing to 2.1 min.", "Its runs, timed or not, include those on the perfect crystal, and any on an element, but not those behind its hull of competing phases."]}}